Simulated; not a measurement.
{"formula": "Cs4AgAuSb2", "space_group": "C2/m", "property": "Bader charges", "method": {"name": "r²SCAN+rVV10, with Bader's analysis of the density", "program": "our DFT code", "known_error": "In our tests on over 100 crystals, our DFT code's and VASP's mean charges of an element differed by 0.01 e in the median, and by about 0.3 e at most, in perchlorates, where our DFT code's match a calculation with all the electrons."}, "notes": ["A Bader charge is not an oxidation state: in a salt it's usually smaller, and in an alloy it also counts how the atoms share the space.", "Our own script averages the atoms' charges, and gives any maximum of the density on a bond between two like atoms of a non-metal or metalloid to those atoms.", "The values leave out spin–orbit coupling.", "The remaining notes are on the crystal's structure and ground state.", "The gap in r²SCAN+rVV10 is typically 20 to 30% too narrow, by our tests."], "values": {"mean_charges_e": {"Cs": 0.7, "Ag": -0.31, "Au": -0.72, "Sb": -0.88}, "mean_basin_volumes_Å3": {"Cs": 40.4, "Ag": 32.5, "Au": 36.6, "Sb": 46.9}}, "structure": {"cell": {"a": 8.208, "b": 11.53, "c": 6.857, "beta": 89.72}, "sites": [["Cs", "8j", 0.1644, 0.3318, 0.2533], ["Ag", "2a", 0, 0, 0], ["Au", "2c", 0, 0, 0.5], ["Sb", "4i", 0.2493, 0, 0.2505]], "relaxed_in": "r²SCAN+rVV10", "starting_structure": "a calculated one from the Open Quantum Materials Database"}, "ground_state": {"method": "r²SCAN+rVV10", "program": "our DFT code", "energy_above_hull_meV_per_atom": 1, "magnetic_order": "none"}, "run_times": {"this_property": ["Our DFT code, r²SCAN+rVV10 single point with Bader charges (8 atoms, 144 k-points): 59 s on 4 vCPUs (Intel Xeon)."]}}